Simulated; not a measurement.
{"formula": "Cu3Mg(OH)6Cl2", "space_group": "R-3m", "property": "magnetic ground state among collinear orders", "method": {"name": "r²SCAN", "program": "dft", "known_error": "On insulators without a U in our tests, it told rightly whether a magnet has a net moment or is an antiferromagnet in 124 of 135, missed measured ordered moments by 0.4 μB on average, and gave an order to 9 of 22 that really have none. Its competing phases and elements may have used any of our builds. Put on one zero, their energies agreed within 0.13 meV per atom in nine of ten, but about one magnetic run in fifty ended in another state."}, "notes": ["The moments are spins alone, and a site's is that within a sphere whose radius is about 0.4 of its atom's shortest bond."], "caution": "Some of these results are doubtful; see the notes after them.", "structure": {"cell": {"a": 6.869, "c": 13.799}, "sites": [["Cu", "9d", 0.5, 0, 0.5], ["Mg", "3a", 0, 0, 0], ["O", "18h", 0.1261, 0.8739, 0.1054], ["H", "18h", 0.1312, 0.8688, 0.5876], ["Cl", "6c", 0, 0, 0.311]], "relaxed_in": "r²SCAN", "starting_structure": "a calculated one from the Open Quantum Materials Database"}, "values": {"magnetic_order": "antiferromagnetic", "kind_of_order_is_decided_in_this_method": true, "net_moment_μB_per_formula_unit": 0.0, "site_moments_μB": {"Cu": [0.67, -0.67], "O": [0.06, -0.06, 0.0]}, "list_of_orders": [{"order": "spins opposed in 2/3 of the Cu–Cu pairs at 3.42 Å, 1/3 at 5.04 Å and 2/3 at 5.92 Å", "energy_meV_per_magnetic_atom": -22}, {"order": "spins opposed in 2/3 of the Cu–Cu pairs at 3.42 Å, 2/3 at 5.04 Å and 2/3 at 5.92 Å", "energy_meV_per_magnetic_atom": -22}, {"order": "the ground state's order (spins opposed in 2/3 of the Cu–Cu pairs at 3.42 Å, 2/3 at 5.04 Å and 1/3 at 5.92 Å)", "energy_meV_per_magnetic_atom": -22}, {"order": "spins opposed in 2/3 of the Cu–Cu pairs at 3.42 Å, 1/3 at 5.04 Å and 1/3 at 5.92 Å", "energy_meV_per_magnetic_atom": -22}, {"order": "parallel spins", "energy_meV_per_magnetic_atom": 0}]}, "ground_state": {"method": "r²SCAN", "program": "dft", "energy_above_hull_meV_per_atom": 0}, "notes_on_the_results": {"notes": ["By their coarse meshes of k-points, the list's energies can be several meV off.", "Spins are opposed in 2/3 of the Cu–Cu pairs at 3.43 Å.", "This is the lowest state found from seven collinear starts. The list's distances and energies, per Cu, are from rougher runs with fewer k-points, on the structure relaxed from parallel spins. With the two compared states relaxed and with the full k-points, this state lies 25 meV per Cu below parallel spins. The order that is lowest in the list has no final run to set against this one, so the pattern of the opposed spins is in doubt. The list leaves out further states, from 0.0 up.", "By our own fit to the orders' energies, the Cu–Cu pairs at 3.42 Å favour opposed spins, yet this order has 1/3 of them parallel. So a non-collinear order, which this search leaves out, is likely to be lower on the undistorted crystal, although this order's distortion can make up for that.", "In its magnetic order, a distortion strains the crystal by up to 0.3% and shifts atoms by up to 0.02 Å, which is averaged out in the structure that is given.", "Without a U, the gap in r²SCAN of a compound with moments on an open d shell can be several times too narrow."]}}